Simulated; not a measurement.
{"formula": "Ca2CrTa2O8", "space_group": "P-1", "property": "magnetic ordering temperature, exchange couplings and magnons", "method": {"name": "r²SCAN+U (U = 1 eV on Cr) fit to collinear orders' energies, with a classical Monte Carlo", "program": "The DFT code and UppASD 6.0.2", "known_error": "On oxides and fluorides with a U it was mostly too low, and came within a quarter of the measured ordering temperature for 7 of 9 in our first test but only 1 of 11 in a second, where it gave 0.1 to 2 times the measured one, and it was far too high for a ferromagnetic iodide."}, "notes": ["The couplings are from the energies of collinear orders, with the relaxed crystal held. 16 runs were made, in cells of up to 52 atoms. The k-meshes have 16 to 36 points.", "The Curie–Weiss temperature is much rougher than an ordering temperature, and can have the wrong sign where couplings compete.", "A coupling's neighbours are the number of such pairs that an atom of its first site has, on average.", "With the same couplings, quantum spins S would have mean-field and Curie–Weiss temperatures (S + 1)/S times as large as these classical ones.", "With a U the couplings and magnons may still be too strong. Classical spins order too low, which can hide that in the temperature.", "The values leave out spin–orbit coupling.", "The remaining notes are on the crystal's structure and ground state.", "In our tests on oxides, the gap in r²SCAN with a U missed measured ones by 0.5 eV on average, and was about as often too wide as too narrow.", "r²SCAN+U can choose the wrong magnetic order, or give one to a crystal that really has none."], "caution": "Some of these results are doubtful; see the notes after them.", "structure": {"cell": {"a": 5.346, "b": 6.576, "c": 9.759, "alpha": 105.17, "beta": 90.88, "gamma": 92.28}, "sites": [["Ca", "2i", 0.2476, 0.3768, 0.4145], ["Ca", "2i", 0.2517, 0.9473, 0.5812], ["Cr", "2i", 0.2404, 0.1519, 0.008], ["Ta", "2i", 0.2482, 0.7821, 0.2293], ["Ta", "2i", 0.2619, 0.4992, 0.7671], ["O", "2i", 0.0196, 0.2339, 0.6302], ["O", "2i", 0.0661, 0.498, 0.1448], ["O", "2i", 0.0905, 0.9305, 0.1109], ["O", "2i", 0.1678, 0.6347, 0.6242], ["O", "2i", 0.339, 0.0393, 0.3694], ["O", "2i", 0.4124, 0.2688, 0.8548], ["O", "2i", 0.4631, 0.7252, 0.8666], ["O", "2i", 0.4773, 0.6435, 0.3696]], "relaxed_in": "r²SCAN+U (U = 1 eV on Cr)", "starting_structure": "a calculated one from the Materials Project"}, "values": {"neel_temperature_K": 7.4, "mean_field_temperature_K": 82, "curie_weiss_temperature_K": -85, "model_keeps_the_order": true, "magnon_bandwidth_meV": 7.5, "fastest_magnon_speed_km_per_s": 3.0, "mean_spins_with_what_they_induce_μB": {"Cr": 4.0}, "chief_couplings": [{"pair": "Cr–Cr", "distance_Å": 3.17, "neighbours": 1, "spins": "opposed", "J_meV": -3.3}, {"pair": "Cr–Cr", "distance_Å": 3.47, "neighbours": 1, "spins": "opposed", "J_meV": -17.9}, {"pair": "Cr–Cr", "distance_Å": 5.3, "neighbours": 1, "spins": "opposed", "J_meV": -0.12}, {"pair": "Cr–Cr", "distance_Å": 5.35, "neighbours": 2, "spins": "parallel", "J_meV": -0.21}, {"pair": "Cr–Cr", "distance_Å": 5.37, "neighbours": 1, "spins": "opposed", "J_meV": -0.21}, {"pair": "Cr–Cr", "distance_Å": 6.58, "neighbours": 2, "spins": "parallel", "J_meV": 0.06}]}, "ground_state": {"method": "r²SCAN+U", "program": "dft", "energy_above_hull_meV_per_atom": 135, "magnetic_order": "antiferromagnetic"}, "notes_on_the_results": {"notes": ["They are fitted to E = −Σ J e·e over pairs of unit vectors, so a positive J favours parallel spins. There are 7 couplings, out to 9.8 Å, which take in those of longer bonds. Of the couplings, 1 is too small to tell from none, and taken as none. The fit misses the energies by 0.01 meV per spin, where those energies span 22 meV per spin.", "All of one atom's couplings add up to: Cr +21.3 meV. In such a sum each counts as positive where it favours this order. In the model, parallel spins lie 22 meV per spin above this order, with the structure held.", "In the model this order is stable against every small turn, so no spiral, canting or other order lies lower.", "In one direction its order has next to no stiffness, since its layers or chains are hardly coupled or since couplings cancel, and a lone layer or chain of such spins never quite orders. So the Monte Carlo's figure is only an estimate: the temperature at which the order spreads across the finite sample that was simulated, or across one of its layers. Whether and where the real crystal orders would depend on its anisotropy and on quantum fluctuations, which are left out.", "The magnons are from linear spin-wave theory without anisotropy. The long waves' speed in the slowest direction couldn't be settled.", "The remaining notes are on the crystal's structure and ground state.", "The lowest calculated mixture of competing phases rests on the fitted energy of Cr, with which that metal's compounds are usually off by 0.1 eV for each of its atoms, and seldom by over 0.3. Alloys and other metal-rich compounds of Cr are left out in r²SCAN+U, and one of them might lower the mixture."]}, "run_times": {"this_property": ["r²SCAN+U single point, 16 runs (spin-polarised): from 8 s (26 atoms, 36 k-points) to 55 s (52 atoms, 16 k-points) on 16 vCPUs, summing to 8.6 min.", "UppASD, classical Heisenberg Monte Carlo temperature scan with the model's ground state and spin waves (2 spins and 8 couplings per cell, supercells of some thousands of spins): 43 s on 16 vCPUs (AMD EPYC).", "Together these used 2.5 vCPU-hours."]}}